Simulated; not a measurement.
{"material": "amorphous SiO₂/largely crystalline HfO₂ with an oxide layer of 75% Gd and 25% Sr", "family": "dipole layers between amorphous silica and largely crystalline hafnia", "design": {"dopant": "Sr", "codopant": "Gd", "share": 75}, "added_cations_1e14_per_cm2": {"Gd": 5.44, "Sr": 1.81}, "method": "Learned potentials made this structure. NEP89 quenched the two films, and PET-MAD relaxed them, and then, with every mass set to 25 u, melted the middle of the stack at 5000 K, held it at 3200 K for 4.5 ps, cooled it to 1400 K in 9 ps and then to 100 K, and relaxed it. r²SCAN in VASP at 420 eV (PAW, Γ point, dipole correction) then relaxed it for up to 12 steps, towards 0.12 eV/Å. Atoms tagged 0 stayed where the potentials put them, and those tagged 2 moved as one body. A threshold shift is the vacuum step of a blank, which is the same stack with a layer of HfO₂, less this stack's. The learned potential is poor for open 4f shells, so it melted Y in place of Gd, and only the DFT relaxation tells the two apart. There Gd is trivalent, with its 4f electrons held in the core, so their levels are left out of the gap. Our DFT code has no PAW file of Eu, Gd or Yb with 4f in the core, so VASP calculated these cells. The undoped ones are our DFT code's.", "check_against_measurements": "This method missed its check: for six elements, differences between mean shifts were 0.32 V off, where 0.25 was allowed and predicting no change gives 0.44. That supports a large change's direction, and not its size. The other quantities are unchecked. Measured with Gd alone, in other stacks: about −0.35 V from a cap of unknown dose, though +0.11 V without the gate's silicon overlayer (Caraveo-Frescas et al., Applied Physics Letters, 2012). Measured with Sr alone, in other stacks: the most negative of five caps of unknown dose (Kirsch et al., Applied Physics Letters, 2008), whose shifts were 0.25 to 0.6 V in size (Sivasubramani et al., VLSI Symposium 2007).", "limits": "There is no silicon channel, gate metal or fixed charge, and the layer was put at the interface by hand. The potentials have no explicit long-range electrostatics. PET-MAD's energies favour large dipoles more than r²SCAN's do, so it probably exaggerates differences between layers. The slab's free faces can set its gap. The melt's height is fixed by an assumed volume for each oxide, which the added thickness mostly repeats.", "note": "This is one small glass. Its step scatters from glass to glass by 0.6 to 1.2 V, depending on the layer, so only the mean of many is a prediction. A state's shares are of its weight inside VASP's PAW spheres, and another division would give other shares.", "zero_of_the_shifts": "The blank only adds HfO₂ to HfO₂, which should shift nothing, yet its vacuum step lies 0.26 ± 0.05 V from that of the stack with no layer, for an unknown cause. So the zero of these shifts is unsure by about that much, and those from the blank were mostly more negative than the measured ones.", "threshold_shift_of_all_cells_V": {"mean": -0.618, "standard_error": 0.074, "cells": 128, "mean_from_the_stack_with_no_layer": -0.353}, "r2SCAN": {"vacuum_step_hafnia_less_silica_eV": -0.071, "slab_gap_eV": 4.052, "highest_filled_state_shares": {"O": 0.94, "Si": 0.0, "Hf": 0.06, "Gd": 0.0, "Sr": 0.0}, "lowest_empty_state_shares": {"O": 0.48, "Si": 0.26, "Hf": 0.12, "Gd": 0.11, "Sr": 0.04}, "threshold_shift_V": -0.983, "largest_force_left_eV_per_angstrom": 0.069, "dopants": {"Gd": {"effective_coordination_number": 5.51, "oxygen_bond_angstrom": 2.307, "share_of_its_oxygens_on_Si": 0.21, "share_of_its_oxygens_on_Hf": 0.86}, "Sr": {"effective_coordination_number": 5.12, "oxygen_bond_angstrom": 2.523, "share_of_its_oxygens_on_Si": 0.82, "share_of_its_oxygens_on_Hf": 0.18}}, "Si_O_Si_bridges": 43, "oxygens_on_one_Si": 10, "O_O_bonds": 0}, "structure_from_the_learned_potentials": {"cell_angstrom": [10.5, 10.5, 29.0], "elements": "O Si O O O Si Si Si Si O O Si O O Si O O Si O O O Si O O O O O Si Si Si O O O O O Si O Si O Si O O O Si Si O O O Si Si O O Si O Si O O O O O O Si O O Si O O O O O O Si Hf O O Hf O Hf O Hf O O Hf O Hf O O O O O Hf Hf Hf O O Hf O O O Hf O Hf O Hf O O O O Hf Hf Hf Hf O Hf O O O Hf O O O O O Hf O Hf O O O O Hf O O O O Hf O O O O O Hf O O O Gd O O O O Sr Gd Gd Gd Sr Gd O Gd O O O O O", "tags": "0001011010000111101011011110001101000101110000011001111010000110010101112222112111222211111122212211222211112211122221122121221111122111212222111111111111111111111", "positions_angstrom": [[9.705, 2.914, 5.242], [5.353, 4.503, 6.653], [2.316, 9.972, 5.767], [7.703, 3.744, 11.008], [0.91, 6.389, 7.582], [9.038, 9.703, 11.159], [2.791, 9.266, 13.6], [0.956, 6.766, 5.983], [2.529, 7.26, 11.374], [6.154, 0.969, 7.848], [7.594, 1.298, 5.68], [10.492, 2.656, 8.392], [0.578, 3.699, 7.297], [8.455, 8.71, 9.963], [4.006, 3.78, 9.218], [1.494, 7.078, 10.101], [2.318, 10.145, 10.18], [9.18, 1.547, 6.018], [5.046, 10.294, 10.214], [6.654, 5.392, 6.273], [2.625, 5.74, 11.869], [3.702, 9.667, 10.896], [1.204, 1.643, 8.77], [9.326, 3.675, 15.856], [6.468, 7.867, 13.291], [3.598, 8.414, 14.741], [7.614, 5.553, 12.799], [7.882, 5.614, 7.279], [3.874, 9.891, 6.303], [2.011, 6.292, 8.768], [10.216, 0.026, 10.268], [6.715, 6.942, 10.659], [5.508, 2.968, 6.136], [3.641, 3.741, 13.177], [10.183, 0.298, 5.669], [0.75, 9.684, 6.232], [4.953, 0.424, 5.6], [7.981, 7.23, 9.621], [9.308, 1.839, 7.617], [3.942, 4.796, 12.065], [9.165, 3.537, 13.174], [1.822, 10.369, 14.177], [0.666, 5.363, 5.16], [6.073, 1.426, 6.282], [3.725, 6.947, 6.466], [9.153, 5.271, 6.434], [5.13, 4.514, 8.274], [2.564, 4.694, 9.082], [7.666, 3.881, 12.635], [10.303, 4.247, 5.975], [4.221, 5.457, 6.008], [9.902, 3.5, 9.642], [0.996, 0.075, 9.261], [6.491, 2.982, 13.255], [8.575, 4.404, 9.84], [3.804, 10.355, 7.867], [7.959, 1.121, 14.986], [2.442, 7.147, 5.53], [4.506, 8.368, 6.228], [0.769, 9.697, 7.865], [0.193, 8.203, 5.766], [6.469, 6.622, 12.255], [5.074, 5.864, 12.546], [7.91, 7.113, 7.929], [4.909, 0.551, 8.817], [3.818, 8.038, 10.794], [7.689, 4.542, 8.5], [4.182, 2.13, 9.08], [3.37, 6.848, 8.062], [3.838, 9.979, 12.496], [9.018, 5.994, 10.142], [10.193, 3.828, 14.45], [1.02, 6.576, 23.401], [1.012, 2.574, 21.833], [1.02, 5.099, 22.018], [4.518, 1.322, 23.414], [7.287, 6.797, 16.279], [2.798, 4.959, 17.435], [2.77, 5.425, 23.834], [0.985, 2.765, 19.504], [3.191, 3.758, 15.871], [6.329, 6.681, 19.129], [6.267, 3.985, 22.307], [6.27, 0.173, 23.84], [1.016, 1.318, 23.413], [8.016, 10.352, 22.019], [1.979, 8.132, 12.63], [6.244, 3.587, 20.179], [4.652, 4.354, 18.185], [1.709, 6.525, 16.653], [6.32, 5.381, 17.422], [2.909, 0.044, 18.741], [8.018, 6.574, 23.404], [4.514, 7.822, 21.826], [1.018, 10.354, 22.012], [8.724, 1.945, 16.594], [2.767, 2.615, 23.788], [8.013, 2.575, 21.828], [4.688, 0.937, 19.196], [5.871, 7.723, 15.263], [6.27, 7.865, 23.781], [8.017, 1.323, 23.412], [4.519, 10.35, 22.025], [2.768, 3.983, 22.312], [9.648, 1.966, 18.607], [8.029, 4.47, 18.077], [1.212, 0.746, 19.566], [6.141, 9.565, 15.698], [6.268, 9.237, 22.309], [9.767, 9.239, 22.298], [2.948, 8.153, 16.754], [4.844, 3.376, 14.716], [6.253, 9.051, 20.138], [4.518, 6.57, 23.409], [2.762, 7.868, 23.779], [9.76, 2.619, 23.79], [8.014, 7.825, 21.819], [4.413, 2.888, 19.568], [6.192, 4.281, 15.79], [9.769, 5.43, 23.832], [4.517, 5.098, 22.018], [0.766, 2.653, 14.384], [9.768, 7.87, 23.769], [4.61, 7.687, 19.732], [4.514, 2.571, 21.828], [2.766, 9.236, 22.304], [9.77, 8.838, 12.297], [2.709, 3.754, 20.226], [9.782, 8.96, 20.215], [9.568, 6.797, 18.747], [8.059, 7.92, 19.594], [9.769, 0.175, 23.829], [6.268, 5.423, 23.832], [2.673, 2.225, 18.162], [3.079, 6.536, 18.984], [8.103, 3.077, 19.506], [2.763, 0.173, 23.832], [7.229, 1.749, 18.013], [8.017, 5.102, 22.016], [1.02, 7.824, 21.815], [6.265, 2.616, 23.783], [9.766, 3.987, 22.313], [9.822, 3.862, 20.244], [4.386, 8.873, 18.106], [1.406, 8.836, 18.068], [10.168, 10.213, 18.372], [2.925, 9.019, 20.228], [8.014, 0.174, 11.966], [0.024, 5.397, 14.578], [0.963, 4.342, 18.024], [10.124, 6.57, 12.544], [1.057, 7.38, 19.658], [6.387, 0.516, 13.766], [6.202, 10.28, 17.95], [10.038, 0.511, 13.722], [9.929, 5.594, 16.947], [4.633, 1.464, 14.854], [2.262, 1.61, 15.731], [2.884, 10.298, 16.746], [4.465, 4.108, 10.726], [10.323, 0.773, 16.366], [4.546, 6.679, 16.522], [8.119, 9.308, 18.166]]}, "structure_after_r2SCAN": {"cell_angstrom": [10.5, 10.5, 29.0], "elements": "O Si O O O Si Si Si Si O O Si O O Si O O Si O O O Si O O O O O Si Si Si O O O O O Si O Si O Si O O O Si Si O O O Si Si O O Si O Si O O O O O O Si O O Si O O O O O O Si Hf O O Hf O Hf O Hf O O Hf O Hf O O O O O Hf Hf Hf O O Hf O O O Hf O Hf O Hf O O O O Hf Hf Hf Hf O Hf O O O Hf O O O O O Hf O Hf O O O O Hf O O O O Hf O O O O O Hf O O O Gd O O O O Sr Gd Gd Gd Sr Gd O Gd O O O O O", "tags": "0001011010000111101011011110001101000101110000011001111010000110010101112222112111222211111122212211222211112211122221122121221111122111212222111111111111111111111", "positions_angstrom": [[9.705, 2.914, 5.242], [5.353, 4.503, 6.653], [2.316, 9.972, 5.767], [7.745, 3.716, 10.971], [0.91, 6.389, 7.582], [9.122, 9.661, 11.146], [2.931, 9.141, 13.582], [0.956, 6.766, 5.983], [2.61, 7.18, 11.36], [6.154, 0.969, 7.848], [7.594, 1.298, 5.68], [10.492, 2.656, 8.392], [0.578, 3.699, 7.297], [8.514, 8.697, 9.944], [4.016, 3.774, 9.226], [1.514, 7.029, 10.128], [2.367, 10.12, 10.148], [9.18, 1.547, 6.018], [5.08, 10.252, 10.179], [6.654, 5.392, 6.273], [2.721, 5.662, 11.846], [3.747, 9.608, 10.862], [1.204, 1.643, 8.77], [9.668, 3.549, 15.691], [6.637, 7.83, 13.22], [3.792, 8.273, 14.656], [7.714, 5.495, 12.761], [7.882, 5.614, 7.279], [3.874, 9.891, 6.303], [2.011, 6.292, 8.768], [10.273, 0.014, 10.271], [6.771, 6.895, 10.618], [5.508, 2.968, 6.136], [3.84, 3.673, 13.186], [10.183, 0.298, 5.669], [0.75, 9.684, 6.232], [4.953, 0.424, 5.6], [8.03, 7.225, 9.602], [9.308, 1.839, 7.617], [4.053, 4.75, 12.082], [9.349, 3.52, 13.043], [1.952, 10.213, 14.184], [0.666, 5.363, 5.16], [6.073, 1.426, 6.282], [3.725, 6.947, 6.466], [9.153, 5.271, 6.434], [5.13, 4.514, 8.274], [2.577, 4.689, 9.075], [7.812, 3.82, 12.598], [10.303, 4.247, 5.975], [4.221, 5.457, 6.008], [9.932, 3.509, 9.633], [1.037, 0.071, 9.257], [6.677, 2.891, 13.222], [8.601, 4.404, 9.821], [3.804, 10.355, 7.867], [8.146, 0.991, 15.045], [2.442, 7.147, 5.53], [4.506, 8.368, 6.228], [0.769, 9.697, 7.865], [0.193, 8.203, 5.766], [6.574, 6.571, 12.213], [5.167, 5.854, 12.537], [7.91, 7.113, 7.929], [4.909, 0.551, 8.817], [3.858, 7.98, 10.719], [7.689, 4.542, 8.5], [4.182, 2.119, 9.081], [3.37, 6.848, 8.062], [3.917, 9.887, 12.455], [9.073, 5.986, 10.096], [10.474, 3.728, 14.262], [1.426, 6.41, 23.266], [1.418, 2.408, 21.698], [1.426, 4.933, 21.882], [4.924, 1.156, 23.278], [7.566, 6.59, 16.135], [3.192, 4.84, 17.378], [3.176, 5.259, 23.698], [1.38, 2.594, 19.411], [3.483, 3.629, 15.828], [6.696, 6.53, 18.973], [6.674, 3.819, 22.172], [6.676, 0.007, 23.705], [1.422, 1.152, 23.278], [8.422, 10.186, 21.884], [2.079, 8.04, 12.62], [6.638, 3.454, 20.065], [5.033, 4.175, 18.086], [2.018, 6.379, 16.62], [6.71, 5.162, 17.348], [3.265, -0.109, 18.635], [8.424, 6.408, 23.269], [4.921, 7.656, 21.691], [1.424, 10.188, 21.877], [9.015, 1.901, 16.552], [3.173, 2.449, 23.653], [8.419, 2.409, 21.693], [5.045, 0.779, 19.082], [6.123, 7.497, 15.196], [6.677, 7.699, 23.646], [8.423, 1.157, 23.277], [4.925, 10.184, 21.89], [3.174, 3.817, 22.177], [10.036, 1.844, 18.493], [8.403, 4.21, 17.923], [1.573, 0.583, 19.458], [6.372, 9.34, 15.616], [6.674, 9.071, 22.174], [10.173, 9.073, 22.163], [3.254, 8.013, 16.674], [5.095, 3.234, 14.667], [6.635, 8.881, 20.008], [4.925, 6.404, 23.273], [3.168, 7.702, 23.644], [10.166, 2.453, 23.654], [8.42, 7.659, 21.684], [4.816, 2.715, 19.474], [6.502, 4.058, 15.736], [10.175, 5.264, 23.696], [4.923, 4.932, 21.883], [1.026, 2.542, 14.128], [10.174, 7.704, 23.634], [4.99, 7.553, 19.616], [4.921, 2.405, 21.693], [3.173, 9.07, 22.169], [9.881, 8.772, 12.247], [3.115, 3.592, 20.096], [10.147, 8.784, 20.085], [9.875, 6.599, 18.65], [8.426, 7.751, 19.482], [10.175, 0.009, 23.694], [6.674, 5.257, 23.697], [3.026, 2.037, 18.076], [3.49, 6.389, 18.878], [8.496, 2.899, 19.455], [3.17, 0.007, 23.697], [7.611, 1.574, 18.028], [8.424, 4.936, 21.881], [1.426, 7.658, 21.68], [6.671, 2.45, 23.648], [10.172, 3.821, 22.177], [10.221, 3.704, 20.128], [4.718, 8.71, 17.978], [1.76, 8.676, 17.982], [10.51, 10.068, 18.226], [3.335, 8.871, 20.11], [8.106, 0.111, 11.968], [0.342, 5.29, 14.4], [1.368, 4.186, 17.947], [10.234, 6.497, 12.473], [1.403, 7.148, 19.541], [6.573, 0.292, 13.786], [6.563, 10.113, 17.815], [10.22, 0.43, 13.686], [10.346, 5.424, 16.835], [4.832, 1.33, 14.787], [2.48, 1.502, 15.673], [3.178, 10.149, 16.654], [4.533, 4.102, 10.708], [10.608, 0.743, 16.224], [4.806, 6.486, 16.395], [8.481, 9.093, 18.025]]}, "run_times": ["melt and quench of 2 cells with the learned potential PET-MAD, 64 runs (163 atoms): 2,127 to 6,183 s each on 4 vCPUs (AMD EPYC, Intel Xeon).", "r²SCAN relaxation in VASP, 128 runs (163 atoms): 764 to 6,133 s each on 16 vCPUs (AMD EPYC, Intel Xeon).", "HSE06 single point in VASP, 4 runs (163 atoms): 1,410 to 1,821 s each on 16 vCPUs (AMD EPYC, Intel Xeon)."]}